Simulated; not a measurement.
{"formula": "Ba2AgSb", "space_group": "Fm-3m", "property": "Bader charges", "method": {"name": "r²SCAN+rVV10, with Bader's analysis of the density", "program": "our DFT code", "known_error": "In our tests on over 100 crystals, our DFT code's and VASP's mean charges of an element differed by 0.01 e in the median, and by about 0.3 e at most, in perchlorates, where our DFT code's match a calculation with all the electrons."}, "notes": ["A Bader charge is not an oxidation state: in a salt it's usually smaller, and in an alloy it also counts how the atoms share the space.", "Our own script averages the atoms' charges, and gives any maximum of the density on a bond between two like atoms of a non-metal or metalloid to those atoms.", "The values leave out spin–orbit coupling."], "caution": "The crystal's structure or ground state is in some doubt; see the notes after the results.", "values": {"mean_charges_e": {"Ba": 1.25, "Ag": -0.83, "Sb": -1.66}, "mean_basin_volumes_Å3": {"Ba": 29.0, "Ag": 35.4, "Sb": 47.5}}, "structure": {"cell": {"a": 8.259}, "sites": [["Ba", "8c", 0.25, 0.25, 0.25], ["Ag", "4a", 0, 0, 0], ["Sb", "4b", 0.5, 0.5, 0.5]], "relaxed_in": "r²SCAN+rVV10", "starting_structure": "a calculated one from the Alexandria database"}, "ground_state": {"method": "r²SCAN+rVV10", "program": "our DFT code", "energy_above_hull_meV_per_atom": 48, "magnetic_order": "none"}, "notes_on_the_results": {"notes": ["The remaining notes are on the crystal's structure and ground state.", "In r²SCAN+rVV10, a gap as narrow as this crystal's is often half the real one, or less."]}, "run_times": {"this_property": ["Our DFT code, r²SCAN+rVV10 single point with Bader charges (4 atoms, 7×7×7 k-mesh): 7 s on 4 vCPUs (AMD EPYC)."]}}